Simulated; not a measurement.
{"series": "Capture at the levels of W_Hf in monoclinic HfO₂", "what_changes": "the charge", "about": "These values are gathered from the members' own records, and the series may have further members that aren't given here. A pair of members is compared in the methods that have both. The methods disagree on it if two put it in opposite orders, each by more than any stated margin, and it's otherwise too close to tell if one is within that margin. Signs are counted likewise. A percentage is null where the mean size is within the margin. Agreement between methods doesn't show that they're right.", "quantities": [{"quantity": "the level above the valence band, in eV", "methods_and_checks": ["DFT, in supercells of 120 to 224 sites, with the screened hybrid HSE06, r²SCAN with 1/ε∞ of exact exchange (DD-r²SCAN), the middle-range hybrid HISS and plain r²SCAN. Each has its own band edges and its own curves, along the line between the two charges' minima. A small v is a vacancy. HSE06's levels passed their lab check, missing 55 measured ones, mostly in Si, Ge and GaN, by 0.13 eV on average (10% of the gap), while HISS's and r²SCAN's failed it. HSE06's differences within a host missed by 0.14 eV, nearly their own mean size, its only three in oxides were about 0.4 eV too shallow, and no gate oxide or silicon nitride was checked."], "members": [{"member": "(+2/+1)", "HSE06": 2.8, "DD-r²SCAN": 3.12, "HISS": 3.12, "r²SCAN": 2.21}, {"member": "(+1/0)", "HSE06": 3.48, "DD-r²SCAN": 3.77, "HISS": 3.89, "r²SCAN": 2.8}, {"member": "(0/-1)", "note": "Its own record has further notes.", "HSE06": 4.92, "DD-r²SCAN": 5.29, "HISS": 5.49, "r²SCAN": 4.2}], "agreement": {"margin": 0.03, "all methods": {"on_each_member's_sign": {"agree": 3, "disagree": 0}, "on_each_pair's_order": {"agree": 3, "disagree": 0}}, "DD-r²SCAN against HSE06": {"on_each_member's_sign": {"agree": 3, "disagree": 0}, "on_each_pair's_order": {"agree": 3, "disagree": 0}, "mean_difference": 0.327, "mean_absolute_difference_as_percent_of_the_mean_size": 8.8, "mean_absolute_difference_in_changes_between_members_as_percent_of_their_mean_size": 3.8}, "HISS against HSE06": {"on_each_member's_sign": {"agree": 3, "disagree": 0}, "on_each_pair's_order": {"agree": 3, "disagree": 0}, "mean_difference": 0.433, "mean_absolute_difference_as_percent_of_the_mean_size": 11.6, "mean_absolute_difference_in_changes_between_members_as_percent_of_their_mean_size": 11.8}, "r²SCAN against HSE06": {"on_each_member's_sign": {"agree": 3, "disagree": 0}, "on_each_pair's_order": {"agree": 3, "disagree": 0}, "mean_difference": -0.663, "mean_absolute_difference_as_percent_of_the_mean_size": 17.8, "mean_absolute_difference_in_changes_between_members_as_percent_of_their_mean_size": 6.1}}}, {"quantity": "the mean of the two charges' relaxation energies, in eV", "methods_and_checks": ["DFT, in supercells of 120 to 224 sites, with the screened hybrid HSE06, r²SCAN with 1/ε∞ of exact exchange (DD-r²SCAN), the middle-range hybrid HISS and plain r²SCAN. Each has its own band edges and its own curves, along the line between the two charges' minima. A small v is a vacancy. These missed their lab check: 20 in HSE06, mostly in GaN, were too large by 0.17 eV on average (53% of their mean), as an offset and not a factor, though changes within a host were good to 28%."], "members": [{"member": "(+2/+1)", "HSE06": 0.92, "DD-r²SCAN": 0.96, "r²SCAN": 0.85}, {"member": "(+1/0)", "HSE06": 0.98, "DD-r²SCAN": 1.02, "HISS": 1.06, "r²SCAN": 0.9}, {"member": "(0/-1)", "note": "Its own record has further notes. HSE06's and r²SCAN's rest on an extended curve.", "HSE06": 1.39, "DD-r²SCAN": 1.44, "HISS": 1.5, "r²SCAN": 1.26}]}, {"quantity": "the classical barrier to capturing an electron, in eV, where the level is in the gap and the curves give one under 2.5", "methods_and_checks": ["DFT, in supercells of 120 to 224 sites, with the screened hybrid HSE06, r²SCAN with 1/ε∞ of exact exchange (DD-r²SCAN), the middle-range hybrid HISS and plain r²SCAN. Each has its own band edges and its own curves, along the line between the two charges' minima. A small v is a vacancy. These missed their lab check: half of 16 in HSE06 were 0.12 to 2.3 eV where the measured activation energy is under 0.09, so a high one doesn't show that the real capture is slow."], "members": [{"member": "(+2/+1)", "note": "HSE06's rests on an extended curve."}, {"member": "(+1/0)"}, {"member": "(0/-1)", "note": "Its own record has further notes. HSE06's and r²SCAN's rest on an extended curve.", "HSE06": 0.07, "DD-r²SCAN": 0.01, "HISS": 0.04}]}, {"quantity": "the classical barrier to capturing a hole, in eV, where the level is in the gap and the curves give one under 2.5", "methods_and_checks": ["DFT, in supercells of 120 to 224 sites, with the screened hybrid HSE06, r²SCAN with 1/ε∞ of exact exchange (DD-r²SCAN), the middle-range hybrid HISS and plain r²SCAN. Each has its own band edges and its own curves, along the line between the two charges' minima. A small v is a vacancy. These missed their lab check: half of 16 in HSE06 were 0.12 to 2.3 eV where the measured activation energy is under 0.09, so a high one doesn't show that the real capture is slow."], "members": [{"member": "(+2/+1)"}, {"member": "(+1/0)", "note": "HSE06's, DD-r²SCAN's, HISS's and r²SCAN's rest on an extended curve."}, {"member": "(0/-1)", "note": "Its own record has further notes. HSE06's is over 2.5. r²SCAN's rests on an extended curve."}]}]}